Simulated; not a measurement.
{"formula": "Sc6P5S", "space_group": "C2/m", "property": "Bader charges", "method": {"name": "r²SCAN, with Bader's analysis of the density", "program": "our DFT code", "known_error": "In our tests on over 100 crystals, our DFT code's and VASP's mean charges of an element differed by 0.01 e in the median, and by about 0.3 e at most, in perchlorates, where our DFT code's match a calculation with all the electrons."}, "notes": ["A Bader charge is not an oxidation state: in a salt it's usually smaller, and in an alloy it also counts how the atoms share the space.", "Our own script averages the atoms' charges, and gives any maximum of the density on a bond between two like atoms of a non-metal or metalloid to those atoms.", "Electrons between the atoms, as in an electride, count as an atom's unless the density has a maximum there."], "structure": {"cell": {"a": 6.491, "b": 11.241, "c": 6.493, "beta": 109.43}, "sites": [["Sc", "4i", 0.247, 0, 0.7527], ["Sc", "8j", 0.2473, 0.1687, 0.2478], ["P", "2a", 0, 0, 0], ["P", "4g", 0, 0.3344, 0], ["P", "4h", 0, 0.1669, 0.5], ["S", "2d", 0, 0.5, 0.5]], "relaxed_in": "r²SCAN", "starting_structure": "a calculated one from the Alexandria database"}, "values": {"mean_charges_e": {"Sc": 1.71, "P": -1.76, "S": -1.45}, "mean_basin_volumes_Å3": {"Sc": 10.5, "P": 27.0, "S": 25.3}}, "ground_state": {"method": "r²SCAN", "program": "our DFT code", "energy_above_hull_meV_per_atom": 0, "magnetic_order": "none"}, "run_times": {"this_property": ["Our DFT code, r²SCAN single point with Bader charges (12 atoms, 448 k-points): 15 s on 16 vCPUs (AMD EPYC)."]}}